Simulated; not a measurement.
{"material": "amorphous SiO₂/largely crystalline HfO₂ with an oxide layer of Po, at 3.6×10¹⁴ cations/cm²", "family": "thinner and thicker dipole layers between amorphous silica and largely crystalline hafnia", "design": {"dopant": "Po", "codopant": null, "share": 50, "cations": 4}, "added_cations_1e14_per_cm2": {"Po": 3.63}, "method": "Learned potentials made this structure. NEP89 quenched the two films, and PET-MAD relaxed them, and then, with every mass set to 25 u, melted the middle of the stack at 5000 K, held it at 3200 K for 4.5 ps, cooled it to 1400 K in 9 ps and then to 100 K, and relaxed it. r²SCAN at 500 eV (PAW, Γ point, dipole correction) then relaxed it for up to 12 steps, towards 0.12 eV/Å. Atoms tagged 0 stayed where the potentials put them, and those tagged 2 moved as one body. The undoped stacks' and crystalline oxides' values were calculated beforehand in the DFT code, with the same PAW files. A threshold shift is the vacuum step of a blank, which is the same stack with a layer of HfO₂, less this stack's. The blank's layer has as many cations as this one. What HSE06 adds to the blank is taken from a blank with eight. No cell was tested for whether bonds still join the silica to the hafnia.", "check_against_measurements": "At this dose the method failed its check. With La, Al and Y, mean shifts from the blank were 0.165 V off, where predicting no shift gives 0.166, though the three came out in the measured order. From the stack with no layer, which wasn't the check's zero, they were 0.05 V off. The measured values were interpolated or scaled from other doses, and the other elements and quantities are unchecked at this one. No measured shift was compared for Po.", "limits": "There is no silicon channel, gate metal or fixed charge, and the layer was put at the interface by hand. The potentials have no explicit long-range electrostatics. PET-MAD's energies favour large dipoles more than r²SCAN's do, so it probably exaggerates differences between layers. The slab's free faces can set its gap. The melt's height is fixed by an assumed volume for each oxide, which the added thickness mostly repeats.", "note": "This is one small glass. Its step scatters from glass to glass by 0.6 to 1.2 V, depending on the layer, so only the mean of many is a prediction. A state's shares are as the DFT code divides it among the atoms, and another division would give other shares.", "zero_of_the_shifts": "The blank only adds HfO₂ to HfO₂, which should shift nothing, yet its vacuum step lies 0.21 ± 0.05 V from that of the stack with no layer, for an unknown cause. So the zero of these shifts is unsure by about that much, and those from the blank were mostly more negative than the measured ones.", "threshold_shift_of_all_cells_V": {"mean": -0.795, "standard_error": 0.072, "cells": 125, "mean_from_the_stack_with_no_layer": -0.567}, "r2SCAN": {"vacuum_step_hafnia_less_silica_eV": -0.023, "slab_gap_eV": 2.359, "highest_filled_state_shares": {"O": 0.96, "Si": 0.0, "Hf": 0.04, "Po": 0.0}, "lowest_empty_state_shares": {"O": 0.46, "Si": 0.05, "Hf": 0.01, "Po": 0.49}, "threshold_shift_V": -0.976, "largest_force_left_eV_per_angstrom": 0.342, "dopants": {"Po": {"effective_coordination_number": 3.49, "oxygen_bond_angstrom": 2.052, "share_of_its_oxygens_on_Si": 0.71, "share_of_its_oxygens_on_Hf": 0.36}}, "Si_O_Si_bridges": 37, "oxygens_on_one_Si": 22, "O_O_bonds": 0}, "structure_from_the_learned_potentials": {"cell_angstrom": [10.5, 10.5, 28.0], "elements": "O O Si O O O O Si Si O O Si O O O Si O O Si Si Si O O Si O O O Si O O Si Si O O O O O Si Si O O O Si Si O O Si O O Si O O O O O O O O O Si O Si Si O O O O Si Si O O Si O Hf O Hf O Hf Hf O O Hf Hf O O O O Hf O O O O O O O Hf O Hf O Hf O Hf O O Hf O O Hf O O O Hf O Hf O O O O O Hf O O O Hf O O O O Hf Hf O Hf Hf Hf O O O Hf O O O O O Hf Po O Po O O O Po O O Po O O", "tags": "011101000101001110010010000011001100010010101110111010100001101011110111112211121121222211222112111112122111222222221111121112121221121222211222111111111111", "positions_angstrom": [[2.293, 9.936, 7.176], [7.237, 0.404, 10.402], [7.051, 6.893, 14.204], [2.922, 5.386, 10.74], [10.026, 10.475, 7.382], [9.548, 4.896, 11.558], [7.614, 9.796, 6.073], [3.198, 8.731, 6.582], [0.568, 2.601, 8.65], [3.385, 0.414, 15.092], [9.346, 1.275, 5.285], [4.627, 0.259, 16.234], [1.461, 1.271, 8.657], [9.196, 4.045, 5.416], [4.148, 1.218, 12.47], [6.594, 6.214, 9.776], [9.44, 7.533, 11.896], [6.15, 9.936, 8.228], [1.002, 10.329, 8.076], [5.99, 4.824, 12.374], [3.392, 6.002, 7.458], [3.493, 7.612, 7.735], [5.942, 3.38, 13.103], [0.441, 7.893, 5.782], [5.853, 1.203, 6.267], [0.282, 7.858, 7.423], [1.754, 5.787, 7.525], [6.083, 5.442, 6.724], [8.179, 6.443, 9.905], [4.525, 0.34, 10.112], [0.398, 6.431, 8.234], [9.341, 2.633, 6.205], [6.155, 4.935, 10.726], [3.612, 2.814, 10.405], [2.081, 8.043, 5.51], [0.166, 2.857, 7.108], [4.703, 9.292, 6.1], [3.023, 4.161, 9.703], [6.062, 10.117, 6.612], [10.09, 9.16, 5.201], [7.484, 10.33, 12.838], [6.029, 2.026, 8.728], [2.415, 6.172, 17.428], [9.2, 10.286, 5.976], [0.893, 9.496, 9.51], [1.508, 3.776, 9.278], [0.808, 10.07, 11.031], [9.614, 5.577, 7.638], [9.801, 0.188, 11.266], [3.504, 1.3, 10.996], [9.782, 2.592, 9.626], [6.267, 6.156, 8.167], [1.122, 9.069, 12.25], [4.55, 5.86, 6.257], [5.822, 0.678, 15.129], [10.116, 6.56, 5.27], [7.469, 5.895, 5.951], [5.995, 3.833, 6.728], [8.076, 2.392, 7.185], [5.999, 0.559, 9.388], [4.703, 9.312, 16.874], [9.087, 5.544, 6.062], [8.256, 0.618, 11.661], [3.85, 4.76, 8.428], [3.476, 7.698, 11.995], [0.289, 6.513, 9.824], [7.152, 5.808, 12.977], [3.195, 6.086, 12.17], [6.465, 2.39, 7.21], [8.486, 2.203, 12.087], [5.854, 7.539, 10.426], [9.498, 6.338, 10.823], [7.908, 9.472, 16.689], [10.157, 5.596, 17.672], [4.706, 0.584, 20.79], [8.198, 1.846, 22.369], [8.65, 6.764, 17.85], [1.162, 9.236, 18.24], [9.433, 3.31, 15.506], [6.444, 2.997, 22.798], [5.791, 7.91, 13.776], [4.937, 2.847, 18.532], [9.944, 4.431, 21.266], [8.355, 4.035, 17.126], [4.706, 5.834, 20.784], [9.951, 0.555, 22.743], [1.195, 0.589, 20.785], [4.7, 7.093, 22.366], [1.565, 0.765, 17.607], [6.287, 7.177, 18.289], [9.954, 8.246, 22.796], [8.202, 8.562, 20.983], [4.703, 8.56, 20.977], [6.632, 1.725, 18.549], [10.341, 5.294, 15.69], [4.699, 1.846, 22.369], [9.896, 1.728, 18.746], [6.657, 5.42, 17.437], [9.997, 4.217, 19.137], [4.667, 2.184, 14.065], [4.549, 5.462, 12.774], [1.196, 1.846, 22.368], [3.667, 6.735, 18.2], [1.195, 3.313, 20.976], [1.197, 7.097, 22.363], [2.92, 9.322, 19.149], [1.922, 5.774, 13.115], [7.977, 8.593, 18.41], [6.455, 0.555, 22.74], [4.698, 3.308, 20.974], [2.948, 5.804, 22.728], [9.951, 9.683, 21.269], [8.194, 5.839, 20.785], [2.947, 4.427, 21.264], [8.196, 3.312, 20.978], [1.19, 5.837, 20.783], [0.626, 2.874, 16.421], [3.075, 3.232, 14.489], [1.668, 4.782, 17.878], [1.684, 4.651, 14.751], [1.972, 0.76, 11.164], [2.948, 8.244, 22.794], [9.881, 9.984, 14.23], [7.904, 10.279, 14.906], [3.004, 2.987, 19.196], [6.449, 5.804, 22.742], [0.028, 3.517, 13.817], [6.448, 8.245, 22.799], [4.713, 8.399, 18.648], [6.454, 9.679, 21.272], [8.206, 0.588, 20.787], [1.128, 2.765, 18.541], [8.23, 2.704, 18.904], [6.447, 4.43, 21.268], [1.173, 9.205, 16.175], [9.946, 2.998, 22.796], [2.948, 0.554, 22.736], [8.2, 7.094, 22.37], [2.947, 2.995, 22.794], [6.378, 9.496, 19.214], [9.853, 9.274, 19.045], [1.2, 8.563, 20.972], [9.945, 5.805, 22.738], [2.951, 9.679, 21.269], [1.338, 0.629, 15.571], [4.346, 1.498, 17.181], [5.25, 8.699, 11.987], [5.133, 4.212, 17.107], [1.088, 7.171, 17.795], [8.282, 7.96, 14.312], [10.302, 3.035, 11.654], [6.599, 4.241, 19.188], [8.589, 1.568, 15.307], [10.388, 8.093, 13.666], [2.594, 6.025, 15.833], [6.784, 6.1, 15.546]]}, "structure_after_r2SCAN": {"cell_angstrom": [10.5, 10.5, 28.0], "elements": "O O Si O O O O Si Si O O Si O O O Si O O Si Si Si O O Si O O O Si O O Si Si O O O O O Si Si O O O Si Si O O Si O O Si O O O O O O O O O Si O Si Si O O O O Si Si O O Si O Hf O Hf O Hf Hf O O Hf Hf O O O O Hf O O O O O O O Hf O Hf O Hf O Hf O O Hf O O Hf O O O Hf O Hf O O O O O Hf O O O Hf O O O O Hf Hf O Hf Hf Hf O O O Hf O O O O O Hf Po O Po O O O Po O O Po O O", "tags": "011101000101001110010010000011001100010010101110111010100001101011110111112211121121222211222112111112122111222222221111121112121221121222211222111111111111", "positions_angstrom": [[2.293, 9.936, 7.176], [7.346, 0.402, 10.31], [7.171, 6.877, 14.097], [2.958, 5.393, 10.731], [10.026, 10.475, 7.382], [9.585, 4.861, 11.543], [7.614, 9.796, 6.073], [3.198, 8.731, 6.582], [0.568, 2.601, 8.65], [3.469, 0.155, 14.866], [9.346, 1.275, 5.285], [4.786, 0.119, 15.903], [1.461, 1.271, 8.657], [9.196, 4.045, 5.416], [4.303, 1.272, 12.484], [6.617, 6.225, 9.777], [9.521, 7.514, 11.864], [6.15, 9.936, 8.228], [1.002, 10.329, 8.076], [6.035, 4.828, 12.342], [3.392, 6.002, 7.458], [3.493, 7.612, 7.735], [6.044, 3.419, 13.128], [0.441, 7.893, 5.782], [5.853, 1.203, 6.267], [0.282, 7.858, 7.423], [1.754, 5.787, 7.525], [6.083, 5.442, 6.724], [8.207, 6.413, 9.891], [4.609, 0.343, 10.146], [0.398, 6.431, 8.234], [9.341, 2.633, 6.205], [6.149, 4.926, 10.685], [3.643, 2.82, 10.409], [2.081, 8.043, 5.51], [0.166, 2.857, 7.108], [4.703, 9.292, 6.1], [3.038, 4.157, 9.712], [6.062, 10.117, 6.612], [10.09, 9.16, 5.201], [7.642, 10.142, 12.68], [6.029, 2.026, 8.728], [2.569, 6.08, 17.361], [9.2, 10.286, 5.976], [0.97, 9.474, 9.486], [1.523, 3.76, 9.293], [0.927, 10.048, 11.01], [9.614, 5.577, 7.638], [9.933, 0.204, 11.206], [3.611, 1.32, 11.044], [9.78, 2.594, 9.604], [6.267, 6.156, 8.167], [1.226, 9.007, 12.19], [4.55, 5.86, 6.257], [5.982, 0.349, 14.781], [10.116, 6.56, 5.27], [7.469, 5.895, 5.951], [5.995, 3.833, 6.728], [8.076, 2.392, 7.185], [6.05, 0.561, 9.385], [4.818, 9.336, 16.797], [9.087, 5.544, 6.062], [8.363, 0.552, 11.575], [3.85, 4.76, 8.428], [3.555, 7.698, 11.996], [0.312, 6.482, 9.816], [7.23, 5.824, 12.847], [3.245, 6.095, 12.16], [6.465, 2.39, 7.21], [8.525, 2.128, 12.059], [5.942, 7.572, 10.453], [9.52, 6.303, 10.813], [8.051, 9.371, 16.559], [10.299, 5.546, 17.577], [4.827, 0.654, 20.583], [8.319, 1.916, 22.162], [8.794, 6.708, 17.688], [1.302, 9.153, 18.068], [9.584, 3.166, 15.494], [6.565, 3.067, 22.591], [5.921, 7.905, 13.714], [5.107, 2.793, 18.175], [10.065, 4.501, 21.06], [8.461, 3.976, 16.98], [4.826, 5.904, 20.578], [10.072, 0.625, 22.536], [1.316, 0.659, 20.579], [4.821, 7.163, 22.159], [1.726, 0.657, 17.405], [6.439, 7.15, 18.158], [10.075, 8.316, 22.589], [8.322, 8.632, 20.776], [4.824, 8.63, 20.771], [6.742, 1.665, 18.216], [10.462, 5.216, 15.612], [4.82, 1.916, 22.162], [9.966, 1.673, 18.299], [6.819, 5.396, 17.293], [10.084, 4.118, 18.97], [4.792, 2.231, 14.144], [4.598, 5.461, 12.76], [1.317, 1.916, 22.161], [3.823, 6.691, 18.079], [1.316, 3.383, 20.77], [1.318, 7.167, 22.156], [3.053, 9.307, 18.961], [1.96, 5.781, 13.085], [8.121, 8.53, 18.301], [6.576, 0.626, 22.534], [4.819, 3.378, 20.767], [3.068, 5.874, 22.521], [10.072, 9.753, 21.063], [8.315, 5.909, 20.579], [3.068, 4.497, 21.057], [8.316, 3.382, 20.772], [1.31, 5.907, 20.576], [0.902, 2.86, 16.247], [3.098, 3.137, 14.305], [1.831, 4.723, 17.914], [1.753, 4.559, 14.683], [2.09, 0.733, 11.174], [3.069, 8.314, 22.587], [10.027, 9.91, 14.097], [8.026, 10.159, 14.781], [3.198, 2.644, 18.809], [6.57, 5.874, 22.535], [0.07, 3.436, 13.738], [6.569, 8.316, 22.593], [4.856, 8.364, 18.545], [6.575, 9.749, 21.065], [8.327, 0.658, 20.581], [1.276, 2.652, 18.376], [8.333, 2.589, 18.766], [6.568, 4.501, 21.062], [1.267, 9.085, 15.982], [10.067, 3.068, 22.589], [3.069, 0.624, 22.53], [8.321, 7.164, 22.163], [3.068, 3.065, 22.587], [6.518, 9.495, 19.02], [10.001, 9.266, 18.864], [1.321, 8.633, 20.765], [10.066, 5.875, 22.531], [3.072, 9.749, 21.062], [1.48, 0.486, 15.389], [4.668, 1.652, 16.429], [5.304, 8.717, 12.007], [5.276, 4.225, 16.84], [1.245, 7.099, 17.659], [8.436, 7.888, 14.241], [10.299, 3.001, 11.635], [6.676, 4.152, 18.975], [8.755, 1.446, 15.177], [10.513, 8.026, 13.589], [2.741, 5.855, 15.775], [6.909, 6.062, 15.415]]}, "run_times": ["melt and quench of 2 cells with the learned potential PET-MAD, 64 runs (156 atoms): 1,996 to 5,693 s each on 4 vCPUs (AMD EPYC, Intel Xeon).", "r²SCAN relaxation, 128 runs (156 atoms): 351 to 2,498 s each on 16 vCPUs (AMD EPYC, Intel Xeon).", "HSE06 single point, 4 runs (156 atoms): 860 to 1,402 s each on 16 vCPUs (AMD EPYC, Intel Xeon)."]}